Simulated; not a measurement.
{"formula": "HfTa4Ru5", "space_group": "P4/mmm", "property": "plasma frequency and Fermi velocity", "method": {"name": "r²SCAN", "program": "The DFT code and BoltzTraP2 26.3.1", "known_error": "In our tests on 28 metals, its plasma frequencies missed the measured ones by 13% in the median and were mostly too high, most of all in the magnets Fe and FeSn, at 1.7 and 2.6 times the measured."}, "notes": ["BoltzTraP2 interpolated the bands from 2189 irreducible k-points. The sums over the Fermi surface are at 300 K, without spin–orbit coupling. The plasma frequency is Drude's, unscreened. All electrons are taken to have one mean free path λ, which isn't calculated. Correlations that make electrons heavier are left out.", "These are the figures of the magnetic order that is given, and can change much with that order."], "caution": "The crystal's structure or ground state is in some doubt; see the notes after the results.", "structure": {"cell": {"a": 3.086, "c": 16.758}, "sites": [["Hf", "1a", 0, 0, 0], ["Ta", "2g", 0, 0, 0.2005], ["Ta", "2g", 0, 0, 0.4002], ["Ru", "1d", 0.5, 0.5, 0.5], ["Ru", "2h", 0.5, 0.5, 0.106], ["Ru", "2h", 0.5, 0.5, 0.3003]], "relaxed_in": "r²SCAN", "starting_structure": "a calculated one from the Alexandria database"}, "values": {"plasma_frequency_eV": 4.8, "rms_fermi_velocity_1e5_m_per_s": 4.61, "resistivity_times_mean_free_path_1e-16_ohm_m2": 11.0, "lowest_plasma_frequency_eV": 3.76, "highest_plasma_frequency_eV": 5.24, "resistivity_times_mean_free_path_along_best_axis_1e-16_ohm_m2": 9.56, "resistivity_times_mean_free_path_along_worst_axis_1e-16_ohm_m2": 15.6, "spin_polarisation_of_current_percent": -2}, "ground_state": {"method": "r²SCAN", "program": "dft", "energy_above_hull_meV_per_atom": 75, "magnetic_order": "ferrimagnetic"}, "notes_on_the_results": {"notes": ["The plasma frequency is 5.24 eV in the ab plane and 3.76 along c, with a root mean square of 4.80.", "The resistivity times λ is 9.56 × 10⁻¹⁶ Ω m² in the ab plane and 15.6 along c, with a harmonic mean of 11.0.", "The mean plasma frequency is 3.36 eV for the majority spin and 3.43 eV for the minority spin, which add in squares. In these sums the two spins have 0.34 and 0.32 states per eV and atom, with root-mean-square velocities of 4.50 and 4.71 × 10⁵ m/s. With one relaxation time, the current's spin polarisation is 2%, in favour of the minority spin.", "The remaining notes are on the crystal's structure and ground state.", "DFT often gives a metal weak moments that the real one lacks, so this one's may not be real."]}, "run_times": {"this_property": ["r²SCAN single point with band energies, 14 runs (10 atoms, 512 k-points, spin-polarised): from 20 s (bands at 63 k-points) to 42 s (bands at 320 k-points) on 16 vCPUs (AMD EPYC), summing to 7.7 min.", "BoltzTraP2, band interpolation and Boltzmann transport, 5 runs (10 atoms): from 7 s (24 bands, 63 irreducible k-points) to 54 s (28 bands, 2,189 irreducible k-points) on 4 vCPUs (AMD EPYC), summing to 96 s.", "Together these used 2.2 vCPU-hours."]}}